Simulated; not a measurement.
{"formula": "AlRuF6", "space_group": "R-3", "property": "band gap", "method": {"name": "HSE06, without phonons or spin–orbit coupling", "program": "dft", "known_error": "In our one test on a magnet of a 4d or 5d metal HSE06's gap was about 2 eV wider than the measured one, and in 44 magnetic insulators of 3d metals it missed by 0.7 eV on average."}, "notes": ["The least direct gap is taken within one spin.", "Excitations within a partly filled d shell can absorb light far below this gap.", "An atomic sphere holds only a third to three quarters of a 4d or 5d ion's spin.", "Coordinates of k are in the reciprocal axes of the conventional cell.", "The remaining notes are on the crystal's structure and ground state.", "r²SCAN can choose the wrong magnetic order, or give one to a crystal that really has none."], "caution": "The crystal's structure or ground state is in some doubt; see the notes after the results.", "structure": {"cell": {"a": 4.91, "c": 13.132}, "sites": [["Al", "3a", 0, 0, 0], ["Ru", "3b", 0, 0, 0.5], ["F", "18f", 0.0201, 0.3787, 0.7456]], "relaxed_in": "r²SCAN", "starting_structure": "a calculated one from the Alexandria database"}, "values": {"band_gap_eV": 2.83, "gap_type": "indirect", "valence_top_at": "zone-boundary point k = (0, 0, 1.5)", "conduction_bottom_at": "zone-boundary point k = (0.5, 0, 0.5)", "least_direct_gap_eV": 2.87, "least_direct_gap_at": "zone-boundary point k = (0.5, 0, 0.5)", "sizes_of_the_largest_moments_within_atomic_spheres_μB": {"Ru": 0.67}}, "ground_state": {"method": "r²SCAN", "program": "dft", "energy_above_hull_meV_per_atom": 43, "band_gap_eV": 0.9, "magnetic_order": "ferromagnetic", "kind_of_order_is_decided_in_this_method": false}, "notes_on_the_results": {"notes": ["Both edges belong to the minority spin.", "The remaining notes are on the crystal's structure and ground state.", "The magnetic order is undecided, since the lowest states are too close to rank with confidence.", "The ground state leaves out spin–orbit coupling, which is strong on Ru, and can change or remove the moments, and with them the order and any gap."]}, "run_times": {"this_property": ["HSE06 single point with band energies (8 atoms, 98 k-points, bands at 2 k-points, spin-polarised): 18 s on 16 vCPUs (AMD EPYC)."]}}